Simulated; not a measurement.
{"title": "The residual resistivity of NiSi (MnP type) with Rh on sites of Ni, 12.0 for each 100 of all its sites, which is 24% of its Ni sites", "composition, at.%": {"Ni": 38.0, "Si": 50.0, "Rh": 12.0}, "the perfect crystal": "NiSi (MnP type), Pnma (62)", "series": ["The residual resistivity of NiSi (MnP type) with Rh on sites of Ni", "The residual resistivity of NiSi (MnP type) with defects, about 12 for each 100 of all the crystal's sites", "The residual resistivity of silicides with Rh on sites of the other element, about 12 for each 100 of all the crystal's sites"], "method": "The Kubo–Greenwood formula, summed by our own script on the levels and velocities of plane-wave PAW DFT in VASP 6.6.1, in r²SCAN, PBEsol and LDA, all on structures that PBEsol relaxed at 400 eV on 2×2×2 k-points. Each method has one self-consistent run on each cell, on 8 other inequivalent k-points, at 400 eV, with a Gaussian smearing of 0.1 eV and the PBE PAW datasets Si, Ni and Rh. These cells have no spin, since PBEsol, begun with parallel moments, had kept none over 0.15 μB by the end of its relaxation, though its iterations can lose weak ones. A periodic cell conducts perfectly by itself, so each one's conductivity, as a mean over directions, was summed with an added scattering rate η of 0.1 to 0.5 eV (a Lorentzian's half width), and fitted to 1/(ρ + aη) + cη. The result is the cells' mean ρ, and the extrapolation is our own. The atoms are at rest, so it leaves out phonons, as well as grain boundaries, surfaces, spin–orbit coupling and localisation beyond the cell.", "structures found by": "Three supercells of different shapes each had 96 Ni and 96 Si sites. In each, 23 random Ni atoms were replaced by Rh. Each cell was shaken and relaxed on the learned potential PET-MAD, and PBEsol then relaxed its atoms and its cell. The disorder is frozen in, and wasn't annealed. We didn't calculate whether the crystal would hold so much, or would hold it in this form, so a real film may instead have other defects, clusters or a second phase.", "our tests": "We compared about 680 of our results with about 3 defects for each 100 sites, in PBEsol, with the dilute limit by another method and program, which they needn't match exactly. In hosts with ample carriers, about 530 defects with no spin gave a median of 0.99 times that limit, with four fifths between 0.78 and 1.22 times, and all between 0.3 and 2.5. Another 70 weak scatterers, whose limit is under 5 µΩ·cm, gave 0.8 to 2.3 times, and 34 that were run with spin 0.2 to 1.9. In semimetals and other hosts with few carriers, 46 gave 0.1 to 3.3 times. That leaves out the cases that we call unresolved and ten whose guests lay in another place, and no larger amount was compared. The functionals share these errors, so their spread is no bound on them.", "lab check": "This method narrowly passed its lab check on crystals. r²SCAN (or PBEsol, for three with moments) was off by a factor of 1.32 on average, where our limit for passing is 1.35, against the measured residual resistivities of 21 crystals with 2 to 26% of vacancies or solutes. It gave 0.6 to 1.3 times the measured value, but 3.5 times for one nitride whose perfect crystal is unstable. It put in the right order all ten pairs that differ only in amount, and whose measured values differ by over 20%. None had interstitials or exchanged atoms, and none was of NiAl, TiN, Ru, Mo, Rh or Ir.", "doubts": ["Some of these results are doubtful; see the notes after them."], "results": {"r²SCAN": {"the residual resistivity, in µΩ·cm": 45.2, "the same from each cell alone, µΩ·cm": [33.2, 48.2, 54.1], "the same from η of 0.2 to 0.6 eV, µΩ·cm": 50.9, "the same for the perfect crystal, which should give zero, µΩ·cm": 0.9, "states at the Fermi level, per eV and atom": 0.25, "the perfect crystal's states there": 0.26}, "PBEsol": {"the residual resistivity, in µΩ·cm": 43.3, "the same from each cell alone, µΩ·cm": [31.8, 46.8, 51.3], "the same from η of 0.2 to 0.6 eV, µΩ·cm": 49.1, "the same for the perfect crystal, which should give zero, µΩ·cm": 1.0, "states at the Fermi level, per eV and atom": 0.27, "the perfect crystal's states there": 0.27}, "LDA": {"the residual resistivity, in µΩ·cm": 43.3, "the same from each cell alone, µΩ·cm": [31.9, 46.4, 51.7], "the same from η of 0.2 to 0.6 eV, µΩ·cm": 49.1, "the same for the perfect crystal, which should give zero, µΩ·cm": 0.9, "states at the Fermi level, per eV and atom": 0.27, "the perfect crystal's states there": 0.27}}, "the methods' range, as % of their mean": 4, "the resistivity over the number of defects for each 100 of all the sites, µΩ·cm": {"r²SCAN": 3.8, "PBEsol": 3.6, "LDA": 3.6}, "each element's rough share of the states at the Fermi level within the atoms' spheres, in r²SCAN, %": {"Ni": 63, "Si": 18, "Rh": 19}, "the relaxed cells, in PBEsol": {"density, g/cm³": 6.56, "the perfect crystal's density, g/cm³": 6.09, "swelling over the perfect crystal with as many sites, % by volume (unsure by 0.5 points or more)": 4.2, "the largest principal strain of any cell against the perfect crystal, at equal volumes, % (unsure by up to 2 points)": 3.4, "rms move of the atoms from their sites, Å": 0.07, "shortest and typical distance from an atom of the first element to the nearest of the second, Å": {"Rh–Rh": [2.75, 2.83], "Rh–Ni": [2.68, 2.72], "Rh–Si": [2.28, 2.34], "Ni–Ni": [2.64, 2.68], "Ni–Si": [2.21, 2.29], "Si–Si": [2.57, 2.62]}}, "the first cell": {"vectors, Å": [[-0.002, 6.469, -11.552], [-10.548, -6.472, -5.78], [-10.547, 6.474, 5.777]], "atoms, Å": [["Si", -14.86, 0.8, -5.31], ["Si", -14.15, 2.45, -2.46], ["Si", -11.49, 2.38, -0.47], ["Si", -12.22, 0.78, -3.38], ["Si", -14.9, 0.83, 0.45], ["Si", -14.12, 8.89, -8.22], ["Si", -11.51, 8.89, -6.21], ["Si", -12.21, 7.23, -9.1], ["Si", -14.85, 4.03, -11.27], ["Si", -14.11, 5.68, -8.25], ["Si", -11.48, 5.68, -6.18], ["Si", -12.18, 4.06, -9.08], ["Si", -14.91, 4.05, -5.28], ["Si", -14.16, 5.68, -2.48], ["Si", -11.52, 5.71, -0.4], ["Si", -12.27, 4.06, -3.37], ["Si", -14.87, 4.08, 0.41], ["Si", -3.62, -0.77, -2.51], ["Si", -11.46, 12.16, -6.17], ["Si", -12.17, 4.1, 2.44], ["Si", -14.85, 7.27, -5.31], ["Si", -3.56, 2.43, -8.17], ["Si", -11.5, 8.91, -0.53], ["Si", -12.23, 7.27, -3.31], ["Si", -9.59, -2.39, -5.33], ["Si", -8.86, -0.82, -2.47], ["Si", -6.25, 5.65, -12.02], ["Si", -6.95, -2.41, -3.35], ["Si", -9.57, 0.83, -11.14], ["Si", -8.85, 2.45, -8.22], ["Si", -6.24, 2.44, -6.28], ["Si", -6.97, 0.81, -9.11], ["Si", -9.61, 0.78, -5.3], ["Si", -8.88, 2.4, -2.42], ["Si", -6.24, 2.42, -0.5], ["Si", -6.95, 0.78, -3.28], ["Si", -9.61, 0.78, 0.42], ["Si", -8.9, 8.89, -8.17], ["Si", -6.25, 8.89, -6.27], ["Si", -6.98, 7.26, -9.04], ["Si", -9.56, 4.06, -11.13], ["Si", -8.92, 5.67, -8.23], ["Si", -6.24, 5.67, -6.2], ["Si", -7.02, 4.07, -9.06], ["Si", -9.6, 4.07, -5.31], ["Si", -8.84, 5.69, -2.47], ["Si", -6.22, 5.67, -0.46], ["Si", -6.98, 4.09, -3.3], ["Si", -9.63, 4.05, 0.46], ["Si", -8.87, 5.67, 3.36], ["Si", -16.8, 5.63, -12.06], ["Si", -6.96, 4.03, 2.5], ["Si", -9.63, 7.27, -5.36], ["Si", -8.91, 8.88, -2.42], ["Si", -16.76, 2.4, -6.21], ["Si", -6.92, 7.25, -3.28], ["Si", -9.61, 7.28, 0.39], ["Si", -19.38, 2.39, -2.44], ["Si", -16.75, 2.43, -0.42], ["Si", -17.48, 0.85, -3.3], ["Si", -9.62, 10.53, -5.33], ["Si", -19.4, 5.66, -8.22], ["Si", -16.78, 5.65, -6.19], ["Si", -17.56, 4.05, -9.03], ["Si", -4.32, 0.78, -5.38], ["Si", -3.58, 2.41, -2.37], ["Si", -11.49, -4.07, -6.27], ["Si", -1.66, 0.78, -3.29], ["Si", -4.35, 0.82, 0.38], ["Si", -14.15, 2.4, -13.96], ["Si", -11.45, 2.43, -12.07], ["Si", -12.21, 0.78, -14.8], ["Si", -4.31, 4.05, -11.13], ["Si", -3.57, 5.67, -8.22], ["Si", -11.5, -0.82, -12.03], ["Si", -1.67, 4.06, -9.14], ["Si", -4.32, 4.08, -5.4], ["Si", -14.16, -0.81, -8.23], ["Si", -11.52, -0.84, -6.17], ["Si", -12.27, -2.4, -9.02], ["Si", -14.9, -2.44, -5.36], ["Si", -14.19, -0.87, -2.53], ["Si", -11.47, 5.64, -11.96], ["Si", -12.24, -2.4, -3.31], ["Si", -14.87, 0.77, -11.13], ["Si", -14.13, 2.4, -8.19], ["Si", -11.52, 2.45, -6.13], ["Si", -12.25, 0.77, -9.12], ["Si", -9.55, -5.69, -5.36], ["Si", -8.82, 2.43, -13.96], ["Si", -6.27, 2.48, -11.98], ["Si", -17.52, 7.27, -9.14], ["Si", -9.54, -2.44, -11.23], ["Si", -8.84, -0.78, -8.27], ["Si", -6.2, -0.79, -6.2], ["Si", -17.47, 4.03, -3.37], ["Ni", -15.8, 0.82, -1.8], ["Ni", -13.24, 2.39, -4.65], ["Ni", -10.61, 2.41, -3.97], ["Ni", -10.58, 2.4, 1.81], ["Ni", -13.12, 7.25, -6.85], ["Ni", -15.81, 4.03, -7.48], ["Ni", -13.19, 5.59, -10.45], ["Ni", -10.57, 5.64, -9.76], ["Ni", -15.76, 4.05, -1.81], ["Ni", -13.23, 5.72, -4.66], ["Ni", -10.58, 5.7, -3.99], ["Ni", -13.18, 4.12, -1.13], ["Ni", -5.26, 4.05, -13.37], ["Ni", -13.22, 5.68, 1.09], ["Ni", -10.59, 5.68, 1.82], ["Ni", -5.25, 0.79, -7.57], ["Ni", -13.18, 8.86, -4.65], ["Ni", -10.62, 8.89, -3.98], ["Ni", -13.15, 7.23, -1.13], ["Ni", -10.49, 4.09, -13.33], ["Ni", -7.94, -0.76, -4.66], ["Ni", -5.32, -0.81, -3.99], ["Ni", -7.86, 4.07, -12.65], ["Ni", -7.98, 2.44, -10.46], ["Ni", -7.86, 0.77, -6.9], ["Ni", -10.5, 0.76, -1.81], ["Ni", -7.9, 0.75, -1.12], ["Ni", -10.54, 7.28, -7.56], ["Ni", -5.32, 2.41, 1.8], ["Ni", -7.9, 7.22, -6.88], ["Ni", -10.5, 4.03, -7.54], ["Ni", -7.98, 5.67, -10.47], ["Ni", -7.91, 4.11, -6.88], ["Ni", -7.95, 5.7, -4.68], ["Ni", -5.31, 5.62, -3.97], ["Ni", -7.88, 4.06, -1.13], ["Ni", -10.49, 10.52, -7.55], ["Ni", -15.86, -0.83, -3.99], ["Ni", -7.91, 10.54, -6.88], ["Ni", -10.52, 7.25, -1.81], ["Ni", -7.88, 7.31, -1.11], ["Ni", -10.49, 7.25, 4.01], ["Ni", -18.46, 2.41, -4.7], ["Ni", -15.86, 2.42, -3.97], ["Ni", -18.38, 0.8, -1.09], ["Ni", -10.51, 10.54, -1.85], ["Ni", -18.52, 5.65, -10.48], ["Ni", -18.39, 4.03, -6.88], ["Ni", -5.24, 0.77, -1.78], ["Ni", -2.6, 0.73, -1.11], ["Ni", -5.25, 7.29, -7.54], ["Ni", -13.15, 0.76, -12.66], ["Ni", -5.25, 4.07, -7.53], ["Ni", -2.65, 5.74, -10.43], ["Ni", -10.57, -0.8, -15.52], ["Ni", -2.58, 4.1, -6.92], ["Ni", -5.25, 4.08, -1.77], ["Ni", -13.25, -0.84, -10.49], ["Ni", -13.15, -2.38, -6.87], ["Ni", -15.79, 4.0, -13.4], ["Ni", -13.25, -0.83, -4.71], ["Ni", -10.6, -0.83, -3.96], ["Ni", -13.12, 4.09, -12.71], ["Ni", -15.76, 0.78, -7.53], ["Ni", -10.54, 2.47, -9.79], ["Ni", -13.18, 0.77, -6.85], ["Ni", -10.47, 0.77, -13.33], ["Ni", -7.91, -4.06, -4.66], ["Ni", -15.87, 2.5, 1.78], ["Ni", -7.88, 0.8, -12.65], ["Ni", -10.52, -2.42, -7.51], ["Ni", -7.92, -0.81, -10.49], ["Ni", -15.88, 5.67, -3.96], ["Rh", -13.17, 0.72, -1.14], ["Rh", -15.8, 7.32, -7.55], ["Rh", -13.19, 2.47, 1.11], ["Rh", -13.16, 4.07, -6.83], ["Rh", -13.14, 10.58, -6.87], ["Rh", -10.54, 0.85, -7.53], ["Rh", -5.3, 2.47, -9.73], ["Rh", -7.98, 2.41, -4.69], ["Rh", -5.3, 2.45, -3.97], ["Rh", -7.95, 2.41, 1.09], ["Rh", -5.32, 5.66, -9.75], ["Rh", -10.54, 4.08, -1.79], ["Rh", -7.94, 5.68, 1.1], ["Rh", -7.99, 8.87, -4.69], ["Rh", -15.85, 2.48, -9.76], ["Rh", -15.86, 5.56, -9.81], ["Rh", -2.65, 2.44, -4.7], ["Rh", -10.53, -3.99, -9.78], ["Rh", -13.24, -4.08, -4.7], ["Rh", -10.54, -4.05, -3.97], ["Rh", -10.58, -0.89, -9.8], ["Rh", -13.16, 2.45, -10.49], ["Rh", -7.86, -2.4, -6.87]]}, "notes_on_the_results": {"doubts": ["A cell changed its shape by 3%, which a film's surroundings might not allow."]}, "run_times": ["relaxations with the learned potential PET-MAD, and not DFT, 4 runs (192 atoms): 35 to 47 s each on 4 vCPUs (AMD EPYC).", "PBEsol test for moments, in VASP, 4 runs (192 atoms): 892 to 2,518 s each on 32 vCPUs (AMD EPYC, Intel Xeon).", "PBEsol relaxation, in VASP, 4 runs (192 atoms): 1,299 to 4,076 s each on 32 vCPUs (AMD EPYC, Intel Xeon).", "r²SCAN single point with optical matrix elements, in VASP, 6 runs (192 atoms): 1,381 to 3,271 s each on 32 vCPUs (AMD EPYC, Intel Xeon).", "PBEsol single point with optical matrix elements, in VASP, 6 runs (192 atoms): 1,241 to 3,478 s each on 32 vCPUs (AMD EPYC, Intel Xeon).", "LDA single point with optical matrix elements, in VASP, 6 runs (192 atoms): 884 to 2,502 s each on 32 vCPUs (AMD EPYC, Intel Xeon)."]}